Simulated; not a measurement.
{"formula": "Fe0.75Ti0.25Pt3", "space_group": "Pm-3m", "property": "random alloy", "of": {"alloy": "Fe1-xTixPt3", "x": 0.25}, "method": {"name": "r²SCAN on a special quasirandom cell of 64 atoms, at 0 K and without the entropy of mixing", "program": "The DFT code, and icet 4.0 for the arrangement", "known_error": "We have no test on such alloys, and in our tests on eight alloys of two metals, the mixing energy missed the measured or fitted one by 17 meV per atom on average, and by 48 in Cu–Au."}, "notes": ["In our tests on metals, r²SCAN made strong magnets' moments 14% too large on average, and gave moments to many that have no magnetic order, which can also shift a mixing energy.", "Spin–orbit coupling is left out, though it is strong on Pt, and can change or remove the moments, and with them the order and any gap.", "The cell holds only 4 Ti atoms, so it is a rough stand-in for a random alloy.", "The distances are means over each shared site's 12 nearest atoms.", "r²SCAN puts the magnetic metals Cr, Fe and Co too low in energy beside many of their compounds, so one that has been made can seem unstable, most of all where that element is among its competing phases. In our tests, the formation energies of CoSb, Co₂P, Zr₂Co, HfCo₂, FeGe, FeSi and Cr₃Si lay about 0.1 to 0.2 eV per atom above measured ones, but those of Pt's alloys with Cr or Fe (CrPt₃, FePt, FePt₃ and Fe₃Pt) lay about as far below."], "structure": {"cell": {"a": 3.893}, "sites": [[{"Fe": 0.75, "Ti": 0.25}, "1a", 0, 0, 0], ["Pt", "3c", 0, 0.5, 0.5]], "relaxed_in": "r²SCAN", "starting_structure": "one between the relaxed FePt3 and TiPt3, both begun in the structure of FePt3, which is a measured one from the Crystallography Open Database"}, "values": {"mixing_energy_meV_per_atom": -10.9, "interaction_parameter_eV_per_shared_site": -0.233, "formation_energy_eV_per_atom": -0.464, "net_spin_moment_μB_per_atom": null, "mean_sizes_of_spin_moments_in_atomic_spheres_μB": {"Fe": 3.62, "Pt": 0.09}, "density_g_per_cm3": 17.99, "volume_Å3_per_atom": 14.75, "volume_above_vegards_law_percent": 0.0, "mean_nearest_neighbour_distances_Å": {"Fe–Pt": 2.75, "Ti–Pt": 2.75}}, "ground_state": {"method": "r²SCAN", "program": "dft", "energy_above_hull_meV_per_atom": 0}, "notes_on_the_results": {"notes": ["Among measured and predicted phases the hull is of FePt3 (Pm-3m) and TiFePt6 (P4/mmm), and lies 10 meV per atom below the end members in this structure, from which the mixing energy is taken. The alloy lies below that hull.", "The mixing energy takes the end members on the cell's own k-points, and would be −10.7 meV per atom with them on their usual meshes. In our tests on small cells of metals, the k-points left errors of up to 4 meV per atom in the mixing energy.", "The cell's spins were started in the antiferromagnetic order that was found for FePt3. No other start was tried, so a lower state may exist, and a real alloy's spins may be disordered. The mixing energy is taken from each end member's own lowest state, which for TiPt3 has no moments.", "The cell's net moment of 0.16 μB per atom doesn't count as a value, since it depends on how this one arrangement shares the atoms between the two directions of spin.", "The structure is the supercell's average, in FePt3's symmetry, and the atoms lie up to 0.01 Å from its sites. A learned potential took the relaxation's first steps, and DFT finished it.", "The formation energy is relative to ferromagnetic bcc Fe, ω-Ti (lower in r²SCAN than its usual form) and fcc Pt."]}, "run_times": {"this_property": ["r²SCAN single point, 9 runs: from 4 s (4 atoms, 686 k-points, light settings) to 11 s (8 atoms, 432 k-points, spin-polarised, light settings) on 4 vCPUs, summing to 79 s.", "r²SCAN single point, 3 runs (spin-polarised): from 13 s (16 atoms, 256 k-points, light settings) to 81 s (16 atoms, 864 k-points) on 16 vCPUs, summing to 2.0 min.", "r²SCAN relaxation (4 atoms, 686 k-points, spin-polarised, 5 steps): 7 s on 4 vCPUs (AMD EPYC).", "r²SCAN relaxation, 3 runs (spin-polarised, 5 steps): from 15 s (4 atoms, 3,456 k-points) to 44 s (8 atoms, 300 k-points) on 16 vCPUs, summing to 90 s.", "r²SCAN single point (4 atoms, 686 k-points, spin-polarised, light settings): 10 s on 4 vCPUs (AMD EPYC).", "r²SCAN single point with band energies (8 atoms, 1,728 k-points, bands at 175 k-points, spin-polarised): 30 s on 16 vCPUs (AMD EPYC).", "r²SCAN single point with density of states (8 atoms, 144 k-points, 1,152-point k-mesh for the density of states, spin-polarised): 19 s on 4 vCPUs (AMD EPYC).", "r²SCAN+SOC single point with density of states (8 atoms, 144 k-points, 1,152-point k-mesh for the density of states): 2.0 min on 16 vCPUs (Intel Xeon).", "The learned potential PET-MAD, first guess at the structure, which DFT may not use (4 atoms): 9 s on 4 vCPUs (AMD EPYC).", "r²SCAN single point, 11 runs: from 4 s (4 atoms, 686 k-points, light settings) to 29 s (8 atoms, 1,000 k-points, spin-polarised) on 4 vCPUs (AMD EPYC), summing to 1.7 min.", "r²SCAN single point (64 atoms, 5×5×5 k-mesh, spin-polarised): 11 min on 16 vCPUs (AMD EPYC).", "r²SCAN relaxation, 2 runs (4 atoms, 4 steps): 7 s (686 k-points) and 12 s (3,456 k-points) on 4 vCPUs (AMD EPYC).", "r²SCAN relaxation (64 atoms, 60 k-points, spin-polarised, 4 steps): 7.9 min on 16 vCPUs (AMD EPYC).", "r²SCAN single point with band energies (4 atoms, 686 k-points, bands at 140 k-points): 7 s on 4 vCPUs (AMD EPYC).", "The learned potential PET-OMat, relaxations of the shaken end members, with the choice of their supercell (64 atoms): 28 s on 4 vCPUs (AMD EPYC).", "icet and the learned potential PET-OMat, search for a special quasirandom structure, and its relaxation to start DFT from (64 atoms): 25 s on 4 vCPUs (AMD EPYC).", "Together these used 7.0 vCPU-hours.", "Of these, the runs added for a random alloy's supercell (methods run: r²SCAN, a learned potential) used 6.4 vCPU-hours.", "A calculation may also rest on runs that weren't added for it.", "Its runs, timed or not, include those on its pure end members."]}}